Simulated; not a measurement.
{"step": "MoO2Cl2* + Si* → MoO2Cl* + SiCl*", "face": "Mo(110)", "about": "Part of a network of reactions for the thermal atomic layer deposition of Mo on itself. The slab was cut from the crystal at rev-vdW-DF2's lattice (a = 3.149 Å), and is 6.7 Å thick, with its lowest 50% of atoms held. In rev-vdW-DF2's tests of this slab with Cl, CO and an adatom, a finer k-mesh than the energies' moved an energy of adsorption by up to 0.03 eV (1.5%), a wider cell (where the site was the same) by 0.02 eV (0.8%), and more held layers by 0.02 eV (0.9%), where the percentages are of those energies' mean size. ", "method": "Plane-wave PAW DFT in our DFT code. rev-vdW-DF2 made the structures and vibrations, from starts that learned potentials proposed, and r²SCAN+rVV10, optB88-vdW and RPBE are single points on those structures. optB88-vdW is close kin to rev-vdW-DF2, so their agreement shows little, and RPBE has no dispersion, so it binds large fragments too weakly. A star marks what is adsorbed. Each fragment is alone in its cell on a clean face, where a film that grows is crowded and rough. Energies are electronic, with no zero-point energy unless they say so. The slab is Mo64, with its lowest 32 atoms held, in a cell of 1.12 nm² by 22.5 Å, with a dipole correction. Its k-mesh is 2×2 shifted for structures and 3×3 for energies, which are extrapolated from a Gaussian smearing of 0.2 eV. Each energy had a search for lower electronic states. rev-vdW-DF2's also tested for a magnet, and the other methods have spin only where it found one. Wavenumbers are with the slab held still, so by the reduced mass the stretch of a bond to one of its atoms is too low, by up to about half where that atom is much the lighter. Reactants and products are each at their lowest found, and apart, from runs that aren't among those timed here. For a metal complex that any cycle doses, a whole silane, H2, O2, O3 and N2O, that is only among the forms in which it lands from the gas. Atoms count as bonded within 1.22 times the sum of their covalent radii plus 0.1 Å, and hollows of different stacking aren't told apart.", "search": "The learned potential PET-MAD began 36 scans and 80 guesses with the bonds half made, and refined the lowest, which it also tried at 24 other places. Another learned potential climbed from 32 copies of the lowest tops. DFT tried 2 of the lowest paths, and a lower one may exist. Moves between sites and conformers are taken to be faster than the step. One calculator jumped between all these structures, which is the likely cause of any warning on its trajectory's energy.", "known_errors": ["Against 15 barriers of small molecules on Ru, Rh, Ir and NiAl, derived from measurements (three are those of functionals that match molecular beams, one of them RPBE), the mean absolute error was 0.41 eV (46% of the mean size) in rev-vdW-DF2, 0.50 (55%) in r²SCAN+rVV10, 0.35 (39%) in optB88-vdW and 0.16 (18%) in RPBE. On average rev-vdW-DF2 put the 7 from the gas 0.56 eV (77%) too low, the 5 splittings on the surface 0.29 eV (31%) too low and the 3 recombinations 0.28 eV (22%) too high. In rev-vdW-DF2, 29 differences between them of over 0.2 eV (0.87 on average) were 58% off, and 86% had the right sign. So rev-vdW-DF2 missed our pass mark (0.2 eV and 25%, with differences under 50% off and 85% right in sign). RPBE met it. Trends between faces are barely tested. No measured case had a halogen, a precursor or a large ligand, or was on Mo or a silicide.", "In all 26 whole reactions that were checked against tabulated enthalpies (of metal halides, carbonyls and RuO₄), all four methods put the way from the gaseous precursor to the film too far uphill, by a mean 1.6 to 1.9 eV a molecule (47% to 57% of the mean size). Their spread doesn't show this error, and how it's shared among the steps is unknown.", "A random 162 steps were searched again on PET-MAD alone, about three times as hard and from another seed. In rev-vdW-DF2 its top was over 0.1 eV lower (about 14% of a typical barrier) in 24, and that much higher in 11. Only 10 of the lower ones were converged saddles that lead to the products, and those were at most 0.5 eV lower.", "As a test of the program alone, VASP made r²SCAN+rVV10 single points on the same structures for 1099 steps of smaller fragments without spin. Its barriers differed from our DFT code's by a mean 0.004 eV (0.6% of their mean size), and by at most 0.03."], "outcome": "On the lowest proposed path DFT couldn't converge this step's saddle, so the barrier is only an estimate, which may be too high or too low. The top is no stationary point: DFT relaxed it with its reacting coordinates held where PET-MAD's path was highest, and with springs on any other bond within the adsorbate that was about to part. ", "reaction_energy_eV": {"rev-vdW-DF2": 0.48, "r²SCAN+rVV10": 0.49, "optB88-vdW": 0.44, "RPBE": 0.01, "range": "0.48 eV, 135% of their mean size (0.05 eV without RPBE)", "signs": "too near zero to tell"}, "in_rev-vdW-DF2": {"apart": {"MoO2Cl2*": "Mo to 4 Mo; Cl to 3 Mo; Cl to 2 Mo; O to 3 Mo; O to 2 Mo", "Si*": "Si to 4 Mo", "MoO2Cl*": "Mo to 4 Mo; Cl to 1 Mo; O to 3 Mo (×2)", "SiCl*": "Si to 4 Mo"}, "at_the_top": {"bonds_to_the_slab_Å": {"Mo1–Mo(s)": [2.29, 2.65, 2.95, 3.39], "Cl2–Mo(s)": [2.54, 2.73], "Cl3–Mo(s)": [2.61], "O4–Mo(s)": [2.08, 2.16, 2.21], "O5–Mo(s)": [2.07, 2.15], "Si6–Mo(s)": [2.44, 2.54, 2.72, 3.0]}, "own_bonds_Å": {"Mo1–Cl2": 2.57, "Mo1–O4": 2.08, "Mo1–O5": 1.99, "Cl3–Si6": 2.29}, "bader_charge_e": -2.34, "bader_charges_e": {"Mo1": 1.0, "Cl2": -0.6, "Cl3": -0.66, "O4": -1.1, "O5": -1.07, "Si6": 0.09}, "work_function_eV": {"clean": 4.84, "with_it": 4.7}, "d_band_centre_of_the_bonded_atoms_when_clean_eV": -0.21, "largest_move_of_a_slab_atom_Å": 0.2, "wavenumbers_cm-1": "43i 76 93 98 121 134 165 171 217 237 253 263 281 322 383 395 450 500"}}, "run_times": ["a search for a fragment's poses with the learned potential PET-MAD (69 atoms): 303 s on 16 vCPUs (AMD EPYC).", "a search for a step's saddles with the learned potential PET-MAD (70 atoms): 1,243 s on 16 vCPUs (AMD EPYC).", "rev-vdW-DF2 search for a saddle and its ends in our DFT code, with the learned potential PET-MAD choosing the steps, 2 runs (70 atoms): 529 to 2,730 s each on 16 vCPUs (AMD EPYC).", "rev-vdW-DF2 relaxation of a slab in our DFT code (64 atoms): 29 s on 16 vCPUs (AMD EPYC).", "rev-vdW-DF2 single point on a slab in our DFT code, with a search for lower electronic states, 3 runs (64 to 70 atoms): 19 to 316 s each on 16 vCPUs (AMD EPYC).", "r²SCAN+rVV10 single point on a slab in our DFT code, with a search for lower electronic states, 2 runs (64 to 70 atoms): 117 to 123 s each on 16 vCPUs (AMD EPYC).", "optB88-vdW single point on a slab in our DFT code, with a search for lower electronic states, 2 runs (64 to 70 atoms): 37 to 40 s each on 16 vCPUs (AMD EPYC).", "RPBE single point on a slab in our DFT code, with a search for lower electronic states, 2 runs (64 to 70 atoms): 32 to 35 s each on 16 vCPUs (AMD EPYC).", "searches for saddles and their ends with a learned potential, and not DFT (70 atoms): 23 s on one shared H100.", "rev-vdW-DF2 force constants of an adsorbate by finite differences in our DFT code (70 atoms): 612 s on 16 vCPUs (AMD EPYC)."]}